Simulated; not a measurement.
{"material": "amorphous SiO₂/largely crystalline HfO₂ with an oxide layer of 75% C and 25% Dy", "family": "dipole layers between amorphous silica and largely crystalline hafnia", "design": {"dopant": "Dy", "codopant": "C", "share": 75}, "added_cations_1e14_per_cm2": {"C": 5.44, "Dy": 1.81}, "method": "Learned potentials made this structure. NEP89 quenched the two films, and PET-MAD relaxed them, and then, with every mass set to 25 u, melted the middle of the stack at 5000 K, held it at 3200 K for 4.5 ps, cooled it to 1400 K in 9 ps and then to 100 K, and relaxed it. r²SCAN in our DFT code at 500 eV (PAW, Γ point, dipole correction) then relaxed it for up to 12 steps, towards 0.12 eV/Å. Atoms tagged 0 stayed where the potentials put them, and those tagged 2 moved as one body. The undoped stacks' and crystalline oxides' values were calculated beforehand in our DFT code, with the same PAW files. A threshold shift is the vacuum step of a blank, which is the same stack with a layer of HfO₂, less this stack's. The learned potential is poor for open 4f shells, so it melted Y in place of Dy, and only the DFT relaxation tells the two apart. There Dy is trivalent, with its 4f electrons held in the core, so their levels are left out of the gap. In trials with C alone, no chain of bonds joined the silica to the hafnia in 12 of 16 cells. The shift of such a cell is that of two separate faces with the oxide between them, and not of a bonded gate stack. About half of the carbon was free CO₂.", "check_against_measurements": "This method missed its check: for six elements, differences between mean shifts were 0.32 V off, where 0.25 was allowed and predicting no change gives 0.44. That supports a large change's direction, and not its size. The other quantities are unchecked. No measured shift was compared for C. Measured with Dy alone, in other stacks: about −0.25 V from a 1 nm cap, of which an unknown share reached the interface (Van Elshocht et al., Journal of Vacuum Science and Technology B 27, 209, 2009).", "limits": "There is no silicon channel, gate metal or fixed charge, and the layer was put at the interface by hand. The potentials have no explicit long-range electrostatics. PET-MAD's energies favour large dipoles more than r²SCAN's do, so it probably exaggerates differences between layers. The slab's free faces can set its gap. The melt's height is fixed by an assumed volume for each oxide, which the added thickness mostly repeats.", "note": "This is one small glass. Its step scatters from glass to glass by 0.6 to 1.2 V, depending on the layer, so only the mean of many is a prediction. A state's shares are as our DFT code divides it among the atoms, and another division would give other shares.", "caution": "Some of these results are doubtful; see the notes after them.", "zero_of_the_shifts": "The blank only adds HfO₂ to HfO₂, which should shift nothing, yet its vacuum step lies 0.26 ± 0.05 V from that of the stack with no layer, for an unknown cause. So the zero of these shifts is unsure by about that much, and those from the blank were mostly more negative than the measured ones.", "r2SCAN": {"vacuum_step_hafnia_less_silica_eV": -0.991, "slab_gap_eV": 4.552, "highest_filled_state_shares": {"O": 0.95, "Si": 0.0, "Hf": 0.05, "C": 0.0, "Dy": 0.0}, "lowest_empty_state_shares": {"O": 0.4, "Si": 0.0, "Hf": 0.6, "C": 0.0, "Dy": 0.0}, "threshold_shift_V": 0.106, "largest_force_left_eV_per_angstrom": 0.223, "dopants": {"C": {"effective_coordination_number": 2.14, "oxygen_bond_angstrom": 1.18, "share_of_its_oxygens_on_Si": 0.0, "share_of_its_oxygens_on_Hf": 0.23}, "Dy": {"effective_coordination_number": 4.86, "oxygen_bond_angstrom": 2.194, "share_of_its_oxygens_on_Si": 0.2, "share_of_its_oxygens_on_Hf": 0.6}}, "Si_O_Si_bridges": 47, "oxygens_on_one_Si": 2, "O_O_bonds": 0}, "structure_from_the_learned_potentials": {"cell_angstrom": [10.5, 10.5, 30.0], "elements": "O Si O O O O Si O O O Si O O Si O O Si Si Si O O Si O O O Si Si O Si O O O Si O O Si Si O O Si O Si O Si O O O O Si Si O O Si O O Si O O Si O O O O O O O Si O O O Si O O O Hf O O O O O Hf O O Hf O O Hf O O O Hf O O O Hf O O O Hf O Hf O O O O O O O O O O O Hf O O Hf Hf Hf O O Hf O O Hf Hf Hf Hf Hf Hf Hf O O O Hf Hf Hf O O O O O O Hf O C O C Dy O O O C O C C O O O Dy O O C O O O O O", "tags": "01001000101100110111010010110011010010011000100000010010000101110110111111221222111211221221211221211122211212222211212222212122211111112111121211111111111111111111111", "positions_angstrom": [[7.891, 5.193, 6.339], [9.291, 1.92, 10.393], [6.822, 0.282, 8.069], [1.609, 0.13, 8.019], [1.891, 1.531, 10.283], [0.536, 1.276, 5.898], [8.693, 3.921, 7.003], [8.406, 7.182, 8.04], [3.496, 8.979, 11.925], [0.491, 7.145, 7.932], [8.846, 4.743, 10.086], [7.781, 1.83, 9.875], [2.058, 3.404, 5.389], [9.74, 7.282, 8.979], [9.726, 6.117, 10.128], [7.086, 8.927, 9.921], [4.563, 2.6, 8.278], [2.138, 8.401, 11.201], [3.461, 4.896, 11.788], [7.335, 5.057, 10.509], [5.439, 8.671, 7.772], [9.902, 9.581, 11.059], [3.94, 5.146, 5.25], [1.858, 6.798, 5.66], [2.994, 5.43, 10.279], [4.308, 0.776, 5.949], [6.056, 5.956, 10.921], [1.363, 7.302, 12.042], [6.03, 9.64, 8.923], [7.02, 7.79, 5.866], [6.057, 9.707, 12.195], [4.015, 1.028, 11.91], [7.302, 1.797, 8.335], [9.783, 8.761, 9.651], [4.41, 7.724, 5.504], [0.564, 7.515, 6.336], [7.149, 8.675, 11.524], [9.622, 7.086, 5.708], [4.414, 2.258, 5.2], [3.218, 2.109, 11.004], [9.542, 0.662, 11.361], [1.221, 1.483, 8.822], [6.127, 2.892, 8.375], [3.434, 6.524, 5.986], [5.094, 4.973, 11.759], [3.928, 3.719, 7.323], [5.436, 10.142, 5.592], [4.317, 1.161, 7.541], [8.194, 6.815, 6.46], [3.628, 3.622, 5.734], [8.135, 2.38, 7.051], [2.994, 5.536, 13.171], [0.884, 2.815, 6.318], [3.536, 6.479, 7.596], [10.136, 1.572, 9.065], [1.424, 10.497, 6.397], [8.848, 4.271, 8.564], [2.868, 0.084, 5.661], [5.616, 8.594, 6.155], [9.494, 3.467, 10.94], [0.703, 9.109, 6.079], [6.664, 7.166, 11.835], [2.88, 3.37, 11.928], [4.841, 10.157, 9.896], [10.112, 3.799, 6.23], [4.092, 2.656, 9.785], [3.582, 6.593, 9.254], [1.507, 2.741, 7.834], [5.18, 6.61, 9.695], [8.709, 8.886, 11.99], [4.612, 10.074, 11.511], [2.708, 7.907, 9.733], [6.616, 8.654, 21.058], [3.166, 8.648, 21.027], [10.127, 0.582, 23.27], [8.38, 9.966, 22.983], [10.254, 8.599, 20.548], [6.628, 9.644, 24.795], [8.378, 7.242, 22.791], [8.375, 1.993, 22.784], [10.225, 4.698, 19.644], [3.105, 3.34, 20.941], [6.632, 0.834, 21.156], [4.877, 8.497, 24.372], [10.112, 6.105, 21.143], [2.02, 8.497, 18.848], [1.376, 8.498, 24.376], [1.376, 4.72, 22.986], [10.38, 9.335, 17.452], [4.876, 9.967, 22.981], [8.376, 3.244, 24.37], [4.71, 3.555, 19.003], [8.377, 4.718, 22.984], [8.578, 3.698, 19.117], [8.354, 7.547, 20.683], [3.128, 1.951, 24.74], [3.131, 7.203, 24.748], [4.689, 6.116, 19.167], [6.627, 5.831, 23.275], [4.943, 8.864, 19.147], [9.927, 10.141, 19.227], [6.61, 3.305, 20.801], [4.874, 4.719, 22.985], [6.624, 7.203, 24.743], [6.626, 1.952, 24.738], [3.028, 6.048, 21.096], [1.358, 3.569, 19.129], [4.873, 7.244, 22.788], [1.369, 0.621, 19.233], [4.874, 1.993, 22.784], [10.123, 1.95, 24.743], [1.376, 9.968, 22.983], [3.126, 0.582, 23.269], [1.373, 7.246, 22.794], [10.07, 0.832, 21.081], [8.374, 2.264, 20.651], [8.378, 8.496, 24.374], [3.129, 4.734, 19.463], [3.125, 9.644, 24.796], [1.373, 1.995, 22.786], [4.875, 3.244, 24.37], [10.128, 9.643, 24.799], [10.124, 7.201, 24.752], [1.482, 7.476, 20.654], [10.126, 5.834, 23.278], [1.368, 2.105, 20.667], [1.375, 3.246, 24.372], [6.628, 0.581, 23.268], [3.125, 5.834, 23.276], [6.577, 10.073, 19.589], [4.877, 0.828, 19.191], [3.123, 0.828, 21.128], [8.776, 6.292, 18.967], [4.869, 2.256, 20.635], [0.847, 7.632, 17.437], [4.899, 7.458, 20.647], [6.626, 4.392, 24.798], [6.735, 6.157, 20.98], [8.181, 8.877, 19.13], [10.18, 3.328, 21.075], [8.277, 0.892, 19.116], [10.126, 4.391, 24.8], [3.221, 10.042, 19.514], [3.125, 4.392, 24.8], [1.855, 0.97, 16.625], [1.809, 7.312, 15.828], [8.575, 6.232, 17.622], [6.545, 4.8, 19.183], [1.235, 6.139, 19.013], [2.756, 0.26, 16.82], [0.616, 2.08, 13.435], [6.614, 1.592, 15.759], [9.141, 10.389, 14.769], [3.945, 5.663, 16.474], [9.541, 9.319, 14.644], [9.614, 6.466, 16.922], [9.949, 8.237, 14.509], [3.157, 4.988, 17.027], [1.333, 6.483, 13.922], [7.467, 5.871, 17.217], [0.985, 1.69, 16.386], [0.459, 3.166, 13.759], [6.357, 0.502, 16.061], [1.012, 9.605, 11.26], [6.865, 2.687, 15.465], [4.73, 6.289, 15.924], [0.275, 4.271, 14.107]]}, "structure_after_r2SCAN": {"cell_angstrom": [10.5, 10.5, 30.0], "elements": "O Si O O O O Si O O O Si O O Si O O Si Si Si O O Si O O O Si Si O Si O O O Si O O Si Si O O Si O Si O Si O O O O Si Si O O Si O O Si O O Si O O O O O O O Si O O O Si O O O Hf O O O O O Hf O O Hf O O Hf O O O Hf O O O Hf O O O Hf O Hf O O O O O O O O O O O Hf O O Hf Hf Hf O O Hf O O Hf Hf Hf Hf Hf Hf Hf O O O Hf Hf Hf O O O O O O Hf O C O C Dy O O O C O C C O O O Dy O O C O O O O O", "tags": "01001000101100110111010010110011010010011000100000010010000101110110111111221222111211221221211221211122211212222211212222212122211111112111121211111111111111111111111", "positions_angstrom": [[7.891, 5.193, 6.339], [9.294, 1.909, 10.39], [6.822, 0.282, 8.069], [1.609, 0.13, 8.019], [1.885, 1.508, 10.286], [0.536, 1.276, 5.898], [8.693, 3.921, 7.003], [8.406, 7.182, 8.04], [3.507, 8.955, 11.926], [0.491, 7.145, 7.932], [8.869, 4.738, 10.085], [7.784, 1.83, 9.873], [2.058, 3.404, 5.389], [9.74, 7.282, 8.979], [9.747, 6.112, 10.118], [7.087, 8.93, 9.923], [4.563, 2.6, 8.278], [2.146, 8.35, 11.237], [3.496, 4.857, 11.763], [7.362, 5.062, 10.506], [5.439, 8.671, 7.772], [9.901, 9.557, 11.075], [3.94, 5.146, 5.25], [1.858, 6.798, 5.66], [3.014, 5.386, 10.259], [4.308, 0.776, 5.949], [6.07, 5.94, 10.907], [1.41, 7.237, 12.088], [6.03, 9.64, 8.923], [7.02, 7.79, 5.866], [6.056, 9.701, 12.196], [4.012, 1.006, 11.912], [7.302, 1.797, 8.335], [9.777, 8.757, 9.657], [4.41, 7.724, 5.504], [0.564, 7.515, 6.336], [7.143, 8.668, 11.526], [9.622, 7.086, 5.708], [4.414, 2.258, 5.2], [3.217, 2.079, 11.001], [9.553, 0.646, 11.351], [1.221, 1.483, 8.822], [6.127, 2.892, 8.375], [3.434, 6.524, 5.986], [5.127, 4.917, 11.715], [3.928, 3.719, 7.323], [5.436, 10.142, 5.592], [4.317, 1.161, 7.541], [8.194, 6.815, 6.46], [3.628, 3.622, 5.734], [8.135, 2.38, 7.051], [3.08, 5.495, 13.154], [0.884, 2.815, 6.318], [3.536, 6.479, 7.596], [10.135, 1.571, 9.057], [1.424, 10.497, 6.397], [8.848, 4.271, 8.564], [2.868, 0.084, 5.661], [5.616, 8.594, 6.155], [9.507, 3.456, 10.933], [0.703, 9.109, 6.079], [6.651, 7.158, 11.824], [2.883, 3.344, 11.917], [4.837, 10.143, 9.896], [10.112, 3.799, 6.23], [4.088, 2.63, 9.782], [3.584, 6.571, 9.253], [1.507, 2.741, 7.834], [5.185, 6.594, 9.688], [8.7, 8.874, 12.001], [4.611, 10.055, 11.512], [2.704, 7.867, 9.757], [7.37, 8.451, 20.887], [3.919, 8.456, 20.87], [10.886, 0.384, 23.1], [9.139, 9.768, 22.813], [11.019, 8.406, 20.395], [7.387, 9.446, 24.624], [9.137, 7.044, 22.621], [9.134, 1.795, 22.613], [10.982, 4.508, 19.47], [3.859, 3.165, 20.779], [7.399, 0.647, 20.982], [5.636, 8.299, 24.202], [10.854, 5.908, 20.966], [2.758, 8.323, 18.696], [2.135, 8.3, 24.205], [2.135, 4.522, 22.815], [11.094, 9.174, 17.301], [5.635, 9.769, 22.81], [9.135, 3.046, 24.199], [5.447, 3.368, 18.826], [9.136, 4.52, 22.813], [9.327, 3.532, 18.95], [9.112, 7.346, 20.515], [3.887, 1.753, 24.569], [3.89, 7.005, 24.578], [5.433, 5.936, 18.986], [7.386, 5.633, 23.104], [5.688, 8.676, 18.994], [10.685, 9.969, 19.102], [7.358, 3.127, 20.617], [5.633, 4.521, 22.814], [7.382, 7.005, 24.572], [7.385, 1.754, 24.567], [3.786, 5.856, 20.925], [2.115, 3.383, 18.957], [5.632, 7.046, 22.618], [2.127, 0.455, 19.053], [5.633, 1.795, 22.613], [10.882, 1.752, 24.572], [2.135, 9.77, 22.812], [3.885, 0.384, 23.098], [2.132, 7.048, 22.623], [10.836, 0.646, 20.917], [9.123, 2.092, 20.489], [9.137, 8.298, 24.204], [3.877, 4.547, 19.296], [3.884, 9.446, 24.625], [2.132, 1.797, 22.615], [5.634, 3.046, 24.199], [10.887, 9.445, 24.628], [10.883, 7.003, 24.581], [2.244, 7.287, 20.498], [10.885, 5.636, 23.107], [2.13, 1.926, 20.497], [2.134, 3.048, 24.201], [7.387, 0.383, 23.097], [3.884, 5.636, 23.106], [7.331, 9.87, 19.422], [5.632, 0.658, 19.043], [3.874, 0.645, 20.959], [9.576, 6.135, 18.727], [5.62, 2.074, 20.475], [1.547, 7.481, 17.318], [5.654, 7.268, 20.477], [7.385, 4.194, 24.627], [7.504, 5.955, 20.771], [8.954, 8.699, 18.994], [10.937, 3.142, 20.903], [9.055, 0.732, 18.958], [10.885, 4.193, 24.629], [3.979, 9.852, 19.354], [3.884, 4.194, 24.629], [2.964, 0.569, 16.488], [2.374, 7.229, 15.643], [9.34, 6.023, 17.404], [7.278, 4.605, 18.987], [1.984, 5.957, 18.848], [3.807, -0.15, 16.866], [0.798, 1.894, 13.431], [7.362, 0.91, 16.644], [9.42, 10.397, 14.886], [4.591, 5.552, 16.218], [9.837, 9.338, 14.705], [10.368, 6.238, 16.659], [10.244, 8.268, 14.487], [3.839, 4.867, 16.811], [1.415, 6.372, 13.972], [8.226, 5.652, 17.024], [2.173, 1.29, 16.066], [0.641, 3.005, 13.659], [7.299, -0.228, 16.907], [1.004, 9.542, 11.305], [7.416, 2.024, 16.355], [5.349, 6.183, 15.632], [0.44, 4.129, 13.922]]}, "notes_on_the_results": {"known_limit": "Where our DFT code holds a lanthanide's 4f shell in the core, it uses pslibrary's PAW files with an added f projector. That projector was set by agreement with VASP, so a repeat in VASP isn't wholly independent. "}, "run_times": ["melt and quench of 2 cells with the learned potential PET-MAD, 64 runs (167 atoms): 2,157 to 5,094 s each on 4 vCPUs (AMD EPYC, Intel Xeon).", "r²SCAN relaxation in our DFT code, 122 runs (167 atoms): 182 to 1,385 s each on 16 vCPUs (AMD EPYC, Intel Xeon).", "HSE06 single point in our DFT code, 4 runs (167 atoms): 470 to 719 s each on 16 vCPUs (AMD EPYC).", "r²SCAN relaxation in our DFT code (167 atoms): 643 s on 16 vCPUs (AMD EPYC)."]}